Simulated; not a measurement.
{"formula": "Sr3P2O2S6", "space_group": "P-3m1", "property": "dielectric response", "method": {"name": "r²SCAN perturbation theory, at 0 K", "program": "dft", "known_error": "In our tests against measurements, in r²SCAN, electronic permittivities of main-group and closed-shell compounds were typically 4% too high (65 crystals)."}, "notes": ["The indices and the reflectance, at normal incidence, hold well below the gap and above the vibrations, and the polarisability is by Clausius and Mossotti's relation. A single permittivity is a mean over directions, and the single index and the reflectance follow from the mean electronic permittivity. The principal indices are listed lowest first, and the birefringence is their spread.", "Tensors have x along a and y in the plane of a and b, and a Born tensor is that of the atom at its site's listed position, with a row for each direction of the field. An element's sites are numbered in the structure's order.", "The listed frequencies are harmonic, at Γ and transverse, with each degenerate set given once, and a negative one is imaginary. Stability away from Γ wasn't calculated.", "The remaining notes are on the crystal's structure and ground state.", "The gap in r²SCAN is typically 20 to 30% too narrow, by our tests."], "caution": "Some of these results are doubtful; see the notes after them.", "structure": {"cell": {"a": 6.761, "c": 7.428}, "sites": [["Sr", "1a", 0, 0, 0], ["Sr", "2d", "1/3", "2/3", 0.3471], ["P", "2d", "1/3", "2/3", 0.8215], ["O", "2d", "1/3", "2/3", 0.0251], ["S", "6i", 0.1741, 0.8259, 0.7077]], "relaxed_in": "r²SCAN", "starting_structure": "a calculated one, made by putting other elements into a structure from the Materials Project or the Crystallography Open Database and relaxing it with the learned potential PET-OMat"}, "values": {"static_permittivity": null, "electronic_permittivity": 4.03, "ionic_permittivity": null, "refractive_index": 2.01, "principal_refractive_indices": [1.91, 2.053, 2.053], "birefringence": 0.143, "reflectance_below_the_gap": 0.112, "electronic_polarisability_Å3_per_formula_unit": 35.3, "static_permittivity_tensor": null, "electronic_permittivity_tensor": [[4.21, 0, 0], [0, 4.21, 0], [0, 0, 3.65]], "born_charges_e": [{"site": "Sr1", "mean": 2.6, "tensor": [[2.53, 0, 0], [0, 2.53, 0], [0, 0, 2.74]]}, {"site": "Sr2", "mean": 2.68, "tensor": [[2.49, 0, 0], [0, 2.49, 0], [0, 0, 3.07]]}, {"site": "P", "mean": 2.91, "tensor": [[3.04, 0, 0], [0, 3.04, 0], [0, 0, 2.65]]}, {"site": "O", "mean": -1.97, "tensor": [[-1.21, 0, 0], [0, -1.21, 0], [0, 0, -3.49]]}, {"site": "S", "mean": -1.64, "tensor": [[-2.15, 0.49, -0.08], [0.49, -1.58, 0.04], [-0.02, 0.01, -1.2]]}], "infrared_active_frequencies_cm-1": [11, 56, 136, 157, 186, 233, 328, 346, 500, 570, 1105], "permittivity_that_each_adds": null, "other_optical_frequencies_cm-1": [-81, -41, 56, 78, 103, 107, 187, 231, 335, 351, 508, 552, 1094], "highest_polar_longitudinal_frequency_cm-1": 1146}, "ground_state": {"method": "r²SCAN", "program": "dft", "energy_above_hull_meV_per_atom": 53, "magnetic_order": "none"}, "notes_on_the_results": {"notes": ["The static permittivity is too unsure to count as a result. A vibration at Γ is imaginary, at 81i cm⁻¹, so in r²SCAN the crystal would distort, unless zero-point motion or heat holds it. The ions' response holds only at a minimum. Moving the atoms along the vibration at 81i cm⁻¹ would lower the space group to P-3. As calculated, the static permittivity would be 286 in the plane of a and b and 6.85 along c, with a mean of 193.", "The lowest optical vibration's kinetic energy is 100% S, and the highest one's 65% O and 35% P.", "The structure's symmetry forbids piezoelectricity."]}, "run_times": {"this_property": ["r²SCAN DFPT Γ-point phonons, permittivity and Born charges with their ground state (13 atoms, 4×4×4 k-mesh, further k-points of its own for the field's response): 2.6 min on 4 vCPUs (Intel Xeon 6975P-C)."]}}